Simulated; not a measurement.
{"formula": "BaGa2GeSe6", "space_group": "P1", "property": "relaxed structure and formation energy", "method": {"name": "r²SCAN+rVV10", "program": "dft", "known_error": "On compounds with a large volume per atom in our tests, it missed measured formation enthalpies by 0.06 eV per atom and volumes by 1.7% on average. Its competing phases and elements may have used any of our builds. Put on one zero, their energies agreed within 0.13 meV per atom in nine of ten, but about one magnetic run in fifty ended in another state."}, "notes": ["The hull is built from a list of measured and predicted phases of these elements, in the same method. Most of those were relaxed by a learned potential and then loosely by DFT, which in a few left the potential's cell as it was.", "A label such as Ga1 counts that element's sites, in the structure's order.", "The formation energy is relative to bcc Ba, α-Ga, diamond Ge and trigonal Se.", "Our list of phases has no other structure of this formula, so none was compared.", "The relaxed crystal is itself among the listed phases, one from the Materials Project.", "The gap in r²SCAN+rVV10 is typically 20 to 30% too narrow, by our tests."], "values": {"formation_energy_eV_per_atom": -0.988, "energy_above_hull_meV_per_atom": 0, "cohesive_energy_eV_per_atom": 3.84, "band_gap_eV": 2.25, "gap_is_direct": false, "least_direct_gap_eV": 2.38, "density_g_per_cm3": 5.15, "volume_Å3_per_atom": 26.53, "magnetic_order": "none", "dimensions_of_bonding": 3, "is_polar": true, "nearest_neighbours_Å": {"Ge–Se": 2.35, "Ga–Se": 2.38, "Ba–Se": 3.5}, "neighbours": {"Ba": "12 Se at 3.50 to 4.01 Å [BaSe₁₂ cuboctahedron]", "Ga1 and Ga2": "4 Se at 2.38 to 2.44 Å [GaSe₄ tetrahedron, angles 101 to 120°]", "Ge": "4 Se (1 at 2.35, 2 at 2.36 and 1 at 2.37 Å) [GeSe₄ tetrahedron, angles 102 to 119°]", "Se1, Se2 and Se3": "1 Ge at 2.36 to 2.37 Å, 1 Ga at 2.42 to 2.44 Å (Ge–Se–Ga 102 to 105°) and 2 Ba at 3.60 to 3.87 Å", "Se4 and Se6": "2 Ga at 2.38 to 2.39 Å (102 to 105° apart) and 2 Ba at 3.60 to 3.69 Å", "Se5": "1 Ge at 2.35 Å, 1 Ga at 2.41 Å (Ge–Se–Ga 103°) and 2 Ba at 3.50 and 4.01 Å"}, "shortest_distances_of_other_pairs_Å": {"Ga–Ga": 3.69, "Ga–Ge": 3.71}, "lowest_mixture_of_other_formulas": [{"formula": "BaGa2Se4", "space_group": "Cccm", "share_of_atoms": 0.7, "formation_energy_eV_per_atom": -1.274, "structure_is_from": "the Materials Project"}, {"formula": "GeSe2", "space_group": "I-42d", "share_of_atoms": 0.3, "formation_energy_eV_per_atom": -0.301, "structure_is_from": "the Materials Project"}], "energy_above_that_mixture_meV_per_atom": -6}, "measured": ["Measured on BaGa2GeSe6 (R3): band gap 2.81 eV.", "Measured on BaGa2GeSe6 (R3): band gap 2.38 eV.", "Measured on BaGa2GeSe6 (alloy, R3): band gap 2.22 eV.", "Measured on BaGa2GeSe6 (trigonal, R3): density 5.201 g/cm³ (calculated from lattice parameters, X-ray).", "Measured on BaGa2GeSe6 (trigonal, R3): density 5.201 g/cm³ (X-ray density)."], "structure": {"cell": {"a": 6.482, "b": 6.543, "c": 6.621, "alpha": 99.33, "beta": 102.23, "gamma": 99.08}, "sites": [["Ba", "1a", 0, 0, 0], ["Ga", "1a", 0.5412, 0.394, 0.8313], ["Ga", "1a", 0.806, 0.5329, 0.4162], ["Ge", "1a", 0.389, 0.8206, 0.5576], ["Se", "1a", 0.1259, 0.5893, 0.2783], ["Se", "1a", 0.2496, 0.1347, 0.5843], ["Se", "1a", 0.4455, 0.7372, 0.8956], ["Se", "1a", 0.5755, 0.2554, 0.1467], ["Se", "1a", 0.7219, 0.881, 0.4672], ["Se", "1a", 0.8866, 0.4474, 0.7573]], "relaxed_in": "r²SCAN+rVV10", "before_relaxation": {"source": "a calculated one from the Materials Project", "space_group": "P1", "cell": {"a": 6.638, "b": 6.68, "c": 6.681, "alpha": 100.3, "beta": 100.66, "gamma": 99.85}, "sites": [["Ba", "1a", 0, 0, 0], ["Ga", "1a", 0.5491, 0.4003, 0.8241], ["Ga", "1a", 0.8191, 0.5425, 0.4042], ["Ge", "1a", 0.4017, 0.8224, 0.5471], ["Se", "1a", 0.1407, 0.59, 0.2664], ["Se", "1a", 0.2614, 0.1321, 0.5841], ["Se", "1a", 0.4532, 0.7417, 0.8852], ["Se", "1a", 0.5865, 0.2639, 0.1382], ["Se", "1a", 0.7366, 0.8887, 0.4578], ["Se", "1a", 0.8895, 0.456, 0.7431]]}}, "notes_on_the_results": {"notes": ["DFT reaches this structure both by itself and after a learned potential has taken the relaxation's first steps. No distortion of lower symmetry was looked for, except any that an order of spins or orbitals brings, so the crystal may be unstable against one.", "Through its 12 Se, Ba shares edges with 6 Ba, 6 Ga and 3 Ge, and corners with 4 Ga and 2 Ge. Through its 4 Se, each Ga shares edges with 3 Ba, and corners with 2 Ba, 2 Ga (Ga–Se–Ga 102 to 105°) and 2 Ge. Through its 4 Se, Ge shares edges with 3 Ba, and corners with 2 Ba and 4 Ga.", "No moments survive from a start with parallel spins.", "The band gap is indirect, from Γ to a point near k = (0.21, 0.41, −0.45). The least direct gap lies at the zone-boundary point k = (0.5, 0, −0.5). Here k is in the reciprocal axes of the conventional cell."]}, "run_times": {"relaxation_and_ground_state": ["r²SCAN+rVV10 single point (10 atoms, 36 k-points, spin-polarised): 26 s on 4 vCPUs (AMD EPYC).", "r²SCAN+rVV10 single point, 2 runs (10 atoms): 14 s (36 k-points, spin-polarised) and 18 s (168 k-points) on 16 vCPUs (AMD EPYC).", "r²SCAN+rVV10 relaxation, 2 runs (10 atoms, 5 steps): 11 s (3×3×3 k-mesh) and 12 s (36 k-points) on 16 vCPUs (AMD EPYC).", "r²SCAN+rVV10 single point with band energies, 3 runs (10 atoms, 48 k-points): from 12 s (bands at 30 k-points) to 18 s (bands at 44 k-points) on 16 vCPUs (AMD EPYC), summing to 48 s.", "Together these used 29 vCPU-minutes."]}}